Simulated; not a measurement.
{"formula": "Y3Mg4S8", "space_group": "C2/m", "property": "electric field gradients and quadrupole couplings", "method": {"name": "r²SCAN", "program": "dft", "known_error": "In our tests on 74 crystals, 83 quadrupole couplings of various elements lay typically 10% from the measured ones, and within 25% four times in five, though small ones can be far off."}, "notes": ["The gradients are for atoms at rest. Vzz is the tensor's principal value of largest size. A coupling is the size of eQVzz/h, for the isotope's tabulated quadrupole moment Q (Stone, IAEA, INDC(NDS)-0833, 2021). A site's number counts its element's sites in the structure's order."], "caution": "Some of these results are doubtful; see the notes after them.", "structure": {"cell": {"a": 10.739, "b": 10.754, "c": 7.591, "beta": 134.6}, "sites": [["Y", "2a", 0, 0, 0], ["Y", "4f", 0.25, 0.25, 0.5], ["Mg", "2b", 0, 0.5, 0], ["Mg", "2d", 0, 0.5, 0.5], ["Mg", "4e", 0.25, 0.25, 0], ["S", "4g", 0, 0.2558, 0], ["S", "4h", 0, 0.2575, 0.5], ["S", "4i", 0.2593, 0, 0.5101], ["S", "4i", 0.2655, 0, 0.021]], "relaxed_in": "r²SCAN", "starting_structure": "a calculated one from the Alexandria database"}, "values": {"sites": {"Y1": {"Vzz_1e21_V_per_m2": 1.76, "asymmetry": 0.89}, "Y2": {"Vzz_1e21_V_per_m2": 2.48, "asymmetry": 0.63}, "Mg1": {"Vzz_1e21_V_per_m2": -0.48, "asymmetry": 0.81, "Vzz_axis": "towards a neighbouring S", "isotope": "25Mg", "quadrupole_coupling_size_MHz": 2.29, "highest_NQR_line_MHz": 0.626}, "Mg2": {"Vzz_1e21_V_per_m2": -0.51, "asymmetry": 0.93, "Vzz_axis": "towards a neighbouring S", "isotope": "25Mg", "quadrupole_coupling_size_MHz": 2.47, "highest_NQR_line_MHz": 0.661}, "Mg3": {"Vzz_1e21_V_per_m2": 0.43, "asymmetry": 0.82, "Vzz_axis": "along a (towards a neighbouring S)", "isotope": "25Mg", "quadrupole_coupling_size_MHz": 2.08, "highest_NQR_line_MHz": 0.567}, "S1": {"Vzz_1e21_V_per_m2": 2.28, "asymmetry": 0.93, "isotope": "33S", "quadrupole_coupling_size_MHz": 3.82, "highest_NQR_line_MHz": 2.17}, "S2": {"Vzz_1e21_V_per_m2": 4.73, "asymmetry": 0.28, "isotope": "33S", "quadrupole_coupling_size_MHz": 7.94, "highest_NQR_line_MHz": 4.02}, "S3": {"Vzz_1e21_V_per_m2": 2.66, "asymmetry": 0.57, "isotope": "33S", "quadrupole_coupling_size_MHz": 4.46, "highest_NQR_line_MHz": 2.35}, "S4": {"Vzz_1e21_V_per_m2": -4.17, "asymmetry": 0.83, "isotope": "33S", "quadrupole_coupling_size_MHz": 7.0, "highest_NQR_line_MHz": 3.88}}}, "ground_state": {"method": "r²SCAN", "program": "dft", "energy_above_hull_meV_per_atom": 73, "magnetic_order": "none"}, "notes_on_the_results": {"notes": ["At Y1, Y2, S1, S2, S3 and S4, a coarser mesh of k-points may change the gradient by up to a quarter, or by 0.04 × 10²¹ V/m² where it is small.", "Where the asymmetry is near 1, Vzz's sign and axis say little."]}, "run_times": {"this_property": ["r²SCAN single point with electric field gradients, 2 runs (15 atoms): 10 s (300 k-points) and 18 s (576 k-points) on 16 vCPUs (AMD EPYC)."]}}